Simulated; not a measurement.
{"formula": "U(PO4)Cl", "space_group": "Cmcm", "property": "dielectric response", "method": {"name": "r²SCAN+U (U = 1 eV on uranium) finite displacements for the vibrations and the Born charges, by forces and Berry phases, and HSE06 perturbation theory for the electronic permittivity, at 0 K, in its magnetic order and averaged over that order's domains", "program": "dft", "known_error": "In our tests of this method on magnetic insulators in which HSE06 gave a value, most of them with a U, the electronic permittivity was typically 5% from the measured one (12 crystals, whose mean errors reached 10%), and the static one typically 7% (15, many measured at room temperature, whose mean errors reached 21%)."}, "notes": ["Perturbation theory here doesn't take r²SCAN with spin, so the electronic permittivity is HSE06's, on the same structure.", "The indices and the reflectance, at normal incidence, hold well below the gap and above the vibrations, and the polarisability is by Clausius and Mossotti's relation. A single permittivity is a mean over directions, and the single index and the reflectance follow from the mean electronic permittivity. The principal indices are listed lowest first, and the birefringence is their spread.", "Tensors have x along a and y in the plane of a and b, and a Born tensor is that of the atom at its site's listed position, with a row for each direction of the field. An element's sites are numbered in the structure's order.", "The listed frequencies are harmonic, at Γ and transverse, with each degenerate set given once. Stability away from Γ wasn't calculated.", "The values leave out spin–orbit coupling.", "The remaining notes are on the crystal's structure and ground state.", "The ground state's moments on uranium are the spins alone, without the orbital moments that spin–orbit coupling brings. The real moments on uranium, and their order, may be quite different, or they may vanish.", "An order of f orbitals can distort a crystal far more here than it really does.", "In our tests on UO₂, CeO₂ and CeF₃, the gap in r²SCAN+U was about 1 to 3 eV too narrow (against the measured gaps in Chen and Kaltsoyannis, J. Phys. Chem. C 126, 11426, 2022; Lukens et al., Chemical Science, 2023; and Itoh et al., Journal of Luminescence, 2009).", "With spin–orbit coupling a gap in r²SCAN+U is usually too narrow, so it needn't be nearer the real one than the gap without.", "r²SCAN+U can choose the wrong magnetic order, or give one to a crystal that really has none."], "caution": "The crystal's structure or ground state is in some doubt; see the notes after the results.", "values": {"static_permittivity": 13.4, "electronic_permittivity": 3.53, "ionic_permittivity": 9.84, "refractive_index": 1.88, "principal_refractive_indices": [1.789, 1.851, 1.992], "birefringence": 0.203, "reflectance_below_the_gap": 0.093, "electronic_polarisability_Å3_per_formula_unit": 11.9, "static_permittivity_tensor": [[17.6, 0, 0], [0, 10.6, 0], [0, 0, 11.9]], "electronic_permittivity_tensor": [[3.97, 0, 0], [0, 3.43, 0], [0, 0, 3.2]], "born_charges_e": [{"site": "U", "mean": 5.84, "tensor": [[6.46, 0, 0], [0, 5.57, 0], [0, 0, 5.48]]}, {"site": "P", "mean": 4.5, "tensor": [[4.29, 0, 0], [0, 5.13, 0], [0, 0, 4.09]]}, {"site": "O1", "mean": -2.33, "tensor": [[-1.16, 0, 0], [0, -2.27, -0.47], [0, -0.48, -3.56]]}, {"site": "O2", "mean": -2.13, "tensor": [[-2.65, 1.32, 0], [1.5, -2.76, 0], [0, 0, -0.97]]}, {"site": "Cl", "mean": -1.43, "tensor": [[-3.12, 0, 0], [0, -0.64, 0], [0, 0, -0.52]]}], "infrared_active_frequencies_cm-1": [45, 141, 171, 176, 196, 231, 234, 245, 446, 511, 563, 612, 903, 990, 1008, 1091], "permittivity_that_each_adds": [0.62, 3.81, 1.04, 0.44, 0.35, 0.13, 1.48, 0.98, 0.01, 0.04, 0.02, 0.11, 0.31, 0.01, 0.24, 0.24], "other_optical_frequencies_cm-1": [45, 88, 109, 125, 129, 140, 158, 164, 168, 198, 229, 251, 267, 354, 377, 422, 553, 571, 600, 948, 985, 1015, 1048], "highest_polar_longitudinal_frequency_cm-1": 1215}, "structure": {"cell": {"a": 5.257, "b": 11.809, "c": 7.02}, "sites": [["U", "4c", 0, 0.0933, 0.25], ["P", "4c", 0, 0.8127, 0.25], ["O", "8f", 0, 0.1046, 0.5775], ["O", "8g", 0.2381, 0.7402, 0.25], ["Cl", "4c", 0, 0.5059, 0.25]], "relaxed_in": "r²SCAN+U (U = 1 eV on uranium)", "starting_structure": "a calculated one from the Open Quantum Materials Database"}, "ground_state": {"method": "r²SCAN+U", "program": "dft", "energy_above_hull_meV_per_atom": 0, "magnetic_order": "ferromagnetic", "kind_of_order_is_decided_in_this_method": false}, "notes_on_the_results": {"notes": ["Of the 9.84 that the ions add to the mean permittivity, 3.81 comes from the vibration at 141 cm⁻¹ (kinetic energy 36% Cl, 31% O and 28% U), 1.48 from that at 234 cm⁻¹ (82% O and 11% U) and 1.04 from that at 171 cm⁻¹ (75% Cl and 20% U). The lowest vibration that adds 0.1 or more is at 45 cm⁻¹ (88% Cl), and adds 0.62. The polar vibrations' mean frequency, weighted by what each adds and taken over inverse squares, is 127 cm⁻¹.", "The lowest optical vibration's kinetic energy is 88% Cl, and the highest one's 71% O and 29% P.", "The structure's symmetry forbids piezoelectricity.", "For comparison, the crystal was relaxed again and calculated wholly in PBEsol, with a U of 4 eV on uranium. Its volume there is 0.9% smaller. Its gap on the k-mesh is then 2.84 eV. That gives a mean electronic permittivity of 3.89 and a static one of 16.4, with the lowest vibration at 43 cm⁻¹. That relaxation, and any run in PBEsol with phonons or Berry phases, count in this record's times, but not in its values.", "The remaining notes are on the crystal's structure and ground state.", "The magnetic order is undecided, since the lowest states are too close to rank with confidence.", "The gap depends on the order: in r²SCAN+U and on the same k-points, another state, with opposed spins and no net moment, has a gap that is 0.14 eV wider.", "An order of the f orbitals strains the crystal by up to 1.1% and shifts atoms by up to 0.06 Å, which is averaged out in the structure that is given."]}, "run_times": {"this_property": ["r²SCAN+U finite-difference Γ-point phonons with their ground state (14 atoms, 72 k-points, spin-polarised): 17 min on 16 vCPUs (AMD EPYC).", "r²SCAN+U single point with Berry-phase polarisation, 22 runs (14 atoms, 144 k-points, spin-polarised): 42 s to 3.6 min each on 16 vCPUs, summing to 49 min.", "HSE06 single point (14 atoms, 24 k-points, spin-polarised): 3.1 min on 16 vCPUs (AMD EPYC).", "HSE06 DFPT permittivity and Born charges with their ground state (14 atoms, 24 k-points, spin-polarised): 22 min on 32 vCPUs (AMD EPYC).", "PBEsol+U single point, 4 runs (14 atoms, spin-polarised): from 10 s (24 k-points, light settings) to 38 s (45 k-points) on 4 vCPUs, summing to 1.9 min.", "PBEsol+U search for the lowest filling of the orbitals, 2 runs (14 atoms, 12 k-points, spin-polarised, light settings): 29 s to 3.0 min each on 4 vCPUs.", "PBEsol+U relaxation, 2 runs (14 atoms, spin-polarised): 2.9 min (192 k-points, 2 steps) and 4.9 min (45 k-points, 24 steps) on 16 vCPUs (AMD EPYC).", "PBEsol+U single point with band energies, 2 runs (14 atoms, 192 k-points, spin-polarised): 36 s (bands at 28 k-points) and 57 s (bands at 100 k-points) on 16 vCPUs (AMD EPYC).", "PBEsol+U DFPT Γ-point phonons, permittivity and Born charges with their ground state (14 atoms, 60 k-points, 144-point k-mesh for the field's response in a reduced basis, 240-point k-mesh for the sum of the electric susceptibility, spin-polarised): 14 min on 16 vCPUs (AMD EPYC).", "Together these used 37 vCPU-hours."]}}